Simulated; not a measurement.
{"formula": "Sc6C2PSe3", "space_group": "C2/m", "property": "optical response and colour of a metal", "method": {"name": "r²SCAN", "program": "our DFT code", "known_error": "In our tests on 21 metals, its reflectance near 633 nm missed the measured one by 4 percentage points in the median, but by 19 to 28 in copper, TiN and AuAl₂, and in an earlier test by 38 in VN."}, "notes": ["The spectrum is that of independent particles, without local fields or spin–orbit coupling. The free electrons' damping isn't calculated, but taken as 0.1 eV. The transitions between bands are smeared by 0.1 eV, and their lifetimes, which would smooth peaks and dips, are left out.", "A reflectance is a flat surface's at normal incidence, and the colour is that of its mirror reflection in daylight. They and ε are means over polarisations. The film is free-standing and has that mean ε, and the sunlight is AM1.5G. The sphere is far smaller than the wavelength, and a value for a range is a mean over photon energy.", "The lowest plasmon is taken as the first energy at which ε₁ rises through zero with an ε₂ under 2, or under 5 if that zero is sharp. The strongest peak of energy loss can lie far higher."], "values": {"unscreened_plasma_energy_of_free_electrons_eV": 2.95, "least_unscreened_plasma_energy_over_polarisations_eV": 2.37, "polarisation_of_plasmon_and_onset": "in the direction in which the crystal conducts best", "lowest_plasmon_eV": 0.97, "interband_onset_eV": null, "width_of_clear_window_above_plasmon_eV": 0.39, "reflectance_percent": {"450 nm": 35, "550 nm": 39, "633 nm": 38, "650 nm": 38}, "permittivity_at_633_nm": {"ε1": 15, "ε2": 7.9}, "interband_ε2": {"0.5 eV": 2.7, "0.75 eV": 0.73, "1 eV": 0.51, "1.25 eV": 0.6, "1.5 eV": 1.0, "2 eV": 8.5, "3 eV": 9.1, "5 eV": 10}, "colour_CIELAB": {"L*": 69, "a*": -2, "b*": 4, "C*": 5}, "sunlight_absorbed_by_an_opaque_piece_percent": 65, "daylight_through_a_10_nm_film_percent": 36, "width_of_hyperbolic_range_eV": 0.02, "absorption_of_a_small_sphere_in_water_um2_per_um3": {"400 to 700 nm": 10, "700 to 1350 nm": 2.4}, "mean_interband_ε2_from_800_to_2500_nm": 0.83}, "structure": {"cell": {"a": 16.133, "b": 3.6, "c": 7.47, "beta": 105.3}, "sites": [["Sc", "4i", 0.1686, 0, 0.1264], ["Sc", "4i", 0.1801, 0, 0.557], ["Sc", "4i", 0.479, 0, 0.7476], ["C", "4i", 0.33, 0, 0.6618], ["P", "2a", 0, 0, 0], ["Se", "2c", 0, 0, 0.5], ["Se", "4i", 0.3375, 0, 0.1677]], "relaxed_in": "r²SCAN", "starting_structure": "a calculated one from the Alexandria database"}, "ground_state": {"method": "r²SCAN", "program": "our DFT code", "energy_above_hull_meV_per_atom": 16, "magnetic_order": "none"}, "repeats": [{"of": "a metal's optical spectrum", "report": ["Where the record gives no value, any figure that this repeat has for it isn't a value either.", "Optical spectrum by independent particles, in VASP with r²SCAN, on the structure that r²SCAN relaxed in our DFT code, without local fields or spin–orbit coupling. It takes from our DFT code what the highest bands add to ε₁. The free electrons' damping isn't calculated, but taken as 0.1 eV. VASP smears the transitions by 0.25 eV, against 0.1 in our DFT code, so more of the lowest ones' absorption can show at 0.5 eV.", "The free electrons' plasma energy is 2.79 eV (3.2 along b, 2.8 at 40° from c and 2.2 at 25° from a). The plasmon is given for light polarised in the direction in which the crystal conducts best. With the other transitions, the lowest plasmon lies at 0.94 eV, where that polarisation's ε₁ rises through zero and ε₂, with the free electrons' part, is 2.1. With such a loss a zero counts only if its width is under a fifth of its energy, and this one's width is 0.14 eV, which depends on the assumed damping.", "The transitions between bands give a mean ε₂ of 6.2 at 0.5 eV, 0.86 at 1 eV, 8.1 at 2 eV, 9.3 at 3 eV and 10 at 5 eV. Up to 8 eV, it has a peak of 10 at 2.4 eV. For light polarised in the direction in which the crystal conducts best, their ε₂ is already over 1 at 0.3 eV, the lowest energy that is looked at, so no onset is given. But it falls under 1 higher up. Counting only energies below 5 eV, it stays there longest from 0.82 eV, and that stretch ends at 1.19 eV. It stays under 1 from the plasmon up to 1.19 eV, which is a clear window of 0.25 eV.", "At 633 nm (1.96 eV) the mean ε is 13 + 7.7i, which carries no surface plasmon at this wavelength, so that the quality −ε₁/ε₂ counts as 0, and a flat surface reflects 37%, as a mean over polarisations.", "It reflects 35% at 450 nm, 38% at 550 nm and 36% at 650 nm. In daylight that is a lightness L* of 68, with a* = −2 (red is positive and green negative) and b* = 3 (yellow is positive and blue negative), for a chroma of 3.", "An opaque piece absorbs 65% of sunlight (AM1.5G), and a free film 10 nm thick, with its ε averaged over directions, would pass 38% of daylight.", "A sphere of it in water, far smaller than the wavelength, has a cross-section for absorption, in μm² for each μm³, of 10 from 400 to 700 nm and 2.5 from 700 to 1350 nm, as means over photon energy. Between 0.5 and 5 eV its most prominent peak is at 0.83 eV, where it is 21 and ε is −3.6 + 2.8i for the polarisation that absorbs most. By 5 eV it has risen further, to 39. The sphere's plasmon needs ε₁ near −3.5 and a small ε₂.", "From 800 to 2500 nm the transitions between bands give a mean ε₂ of 1.7. Within that range their ε₂ is 6.2 at 0.5 eV, 1.8 at 0.75 eV, 0.86 at 1 eV, 0.88 at 1.25 eV and 1.9 at 1.5 eV.", "From 5.45 eV to 6.70 eV, ε₁ is negative for one polarisation and positive for another, and that is the widest of several such stretches. But to count as hyperbolic it has to be larger in size than ε₂ in both, and no such range is 0.05 eV wide. Within that stretch it comes nearest at 6.14 eV, where ε is −1.1 + 6.9i at 50° from a and 1.1 + 7.3i at 34° from c.", "These values are from the mean of the spectra on several k-meshes, whose plasma energies are 2.8, 2.8 and 2.8 eV."]}], "notes_on_the_results": {"notes": ["The free electrons' plasma energy is 2.95 eV (3.4 along b, 3.0 at 45° from c and 2.4 at 30° from a). The plasmon is given for light polarised in the direction in which the crystal conducts best. With the transitions between bands, the lowest plasmon lies at 0.97 eV, where that polarisation's ε₁ rises through zero and ε₂, with the free electrons' part, is 1.6.", "Up to 8 eV, the mean ε₂ of the transitions between bands has a local peak of 11 at 2.3 eV. For light polarised in the direction in which the crystal conducts best, the ε₂ of the transitions between bands is already over 1 at 0.3 eV, the lowest energy that is looked at, so no onset is given. But it falls under 1 higher up. Counting only energies below 5 eV, it stays there longest from 0.44 eV, and that stretch ends at 1.35 eV. It stays under 1 from the plasmon up to 1.35 eV, which is a clear window of 0.39 eV.", "Between 0.5 and 5 eV, a small sphere of it in water absorbs with its most prominent peak at 0.85 eV, where its cross-section for each volume is 26 μm² per μm³ and ε is −3.9 + 2.1i for the polarisation that absorbs most. By 5 eV that cross-section has risen further, to 38. The sphere's plasmon needs ε₁ near −3.5 and a small ε₂.", "From 5.41 eV to 6.82 eV, ε₁ is negative for one polarisation and positive for another, and that is the widest of several such stretches. But to count as hyperbolic it has to be larger in size than ε₂ in both, and no such range is 0.05 eV wide. Within that stretch it comes nearest at 6.08 eV, where ε is −1.2 + 7.0i at 46° from a and 1.4 + 7.3i at 31° from c."]}, "run_times": {"this_property": ["Our DFT code, r²SCAN single point with independent-particle optics (12 atoms, 288 k-points, 157 bands, k·p interpolation between the k-points): 67 s on 16 vCPUs (AMD EPYC)."]}}